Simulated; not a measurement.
{"formula": "EuCl2·2H2O", "space_group": "C2/c", "property": "Mössbauer parameters", "of": {"nucleus": "151Eu"}, "method": {"name": "r²SCAN+rVV10", "program": "dft", "known_error": "In our tests its isomer shifts missed 26 measured ones by 1.3 mm/s on average, of a range of 14."}, "notes": ["The parameters are for atoms at rest. Velocities are for the γ ray of 21.54 keV. The coupling is eQVzz, for the ground level's tabulated quadrupole moment Q of +903 mb (Stone, IAEA, INDC(NDS)-0833, 2021).", "The isomer shift is against EuF₃, from the density at the nucleus by a straight line that is fitted to the measured shifts of 26 sites. It spreads the shifts of Eu(II) about half as widely again as they are measured. For Eu(III) it has held only in oxides and a fluoride. Beside Cl and Br, r²SCAN left that ion partly divalent, and its shift 4 mm/s too low. We haven't compared this nucleus's calculated couplings with measured ones.", "Spin–orbit coupling is left out, which can move the gradients at and beside Eu. In our tests it moved some heavy elements' by next to nothing, and Bi's in Bi₂Se₃ by over half.", "The gradients are those of the magnetic state, whose order, uneven filling of the orbitals or slight distortion can give a site a gradient or an asymmetry that the structure's symmetry forbids.", "The line was fitted to shifts from −13.6 to +0.8 mm/s, so one outside that range may be further off.", "The remaining notes are on the crystal's structure and ground state.", "r²SCAN can make the volume of a compound of divalent Eu 5% too small.", "r²SCAN puts europium's filled 4f states too high, so the real gap may be much wider than r²SCAN's.", "r²SCAN+rVV10 can choose the wrong magnetic order, or give one to a crystal that really has none."], "caution": "The crystal's structure or ground state is in some doubt; see the notes after the results.", "values": {"sites": {"Eu": {"isomer_shift_mm_per_s": -14.6, "quadrupole_coupling_mm_per_s": 11.42, "Vzz_1e21_V_per_m2": 9.09, "asymmetry": 0.26, "Vzz_axis": "at 67° to its shortest bond (to O)"}}}, "structure": {"cell": {"a": 11.59, "b": 6.316, "c": 6.597, "beta": 106.19}, "sites": [["Eu", "4e", 0, 0.2428, 0.25], ["O", "8f", 0.109, 0.0829, 0.9732], ["H", "8f", 0.1221, 0.1962, 0.8792], ["H", "8f", 0.1898, 0.0448, 0.0574], ["Cl", "8f", 0.1474, 0.4075, 0.6554]], "relaxed_in": "r²SCAN+rVV10", "starting_structure": "a guess, made by putting other elements into another crystal's structure, and relaxing or resizing it with learned potentials"}, "ground_state": {"method": "r²SCAN+rVV10", "program": "dft", "energy_above_hull_meV_per_atom": 0, "magnetic_order": "ferromagnetic", "kind_of_order_is_decided_in_this_method": false}, "notes_on_the_results": {"notes": ["No hyperfine field is given, since in our tests at Eu and Gd its contact part was 3 to 8 times the whole measured field.", "The remaining notes are on the crystal's structure and ground state.", "The magnetic order is undecided, since the lowest states are too close to rank with confidence.", "The gap depends on the order: in r²SCAN+rVV10 and on the same k-points, another state, with opposed spins and no net moment, has a gap that is 0.11 eV wider."]}, "run_times": {"this_property": ["r²SCAN+rVV10 single point with electric field gradients (18 atoms, 6×6×6 k-mesh, spin-polarised): 16 s on 16 vCPUs (AMD EPYC)."]}}